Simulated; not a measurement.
{"formula": "Mg3SeS2", "space_group": "Immm", "property": "Bader charges", "method": {"name": "r²SCAN, with Bader's analysis of the density", "program": "our DFT code", "known_error": "In our tests on over 100 crystals, our DFT code's and VASP's mean charges of an element differed by 0.01 e in the median, and by about 0.3 e at most, in perchlorates, where our DFT code's match a calculation with all the electrons."}, "notes": ["A Bader charge is not an oxidation state: in a salt it's usually smaller, and in an alloy it also counts how the atoms share the space.", "Our own script averages the atoms' charges, and gives any maximum of the density on a bond between two like atoms of a non-metal or metalloid to those atoms.", "The remaining notes are on the crystal's structure and ground state.", "The gap in r²SCAN is typically 20 to 30% too narrow, by our tests."], "structure": {"cell": {"a": 3.74, "b": 5.302, "c": 11.236}, "sites": [["Mg", "2a", 0, 0, 0], ["Mg", "4i", 0, 0, 0.3254], ["Se", "2d", 0.5, 0, 0.5], ["S", "4j", 0.5, 0, 0.1665]], "relaxed_in": "r²SCAN", "starting_structure": "a calculated one from the Alexandria database"}, "values": {"mean_charges_e": {"Mg": 1.7, "Se": -1.67, "S": -1.72}, "mean_basin_volumes_Å3": {"Mg": 5.8, "Se": 33.1, "S": 30.4}}, "ground_state": {"method": "r²SCAN", "program": "our DFT code", "energy_above_hull_meV_per_atom": 15, "magnetic_order": "none"}, "run_times": {"this_property": ["Our DFT code, r²SCAN single point with Bader charges (6 atoms, 320 k-points): 6 s on 4 vCPUs (AMD EPYC)."]}}